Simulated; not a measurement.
{"formula": "Ba4Fe3S6F4", "space_group": "Pnma", "property": "Bader charges", "method": {"name": "r²SCAN, with Bader's analysis of the density", "program": "our DFT code", "known_error": "In our tests on over 100 crystals, our DFT code's and VASP's mean charges of an element differed by 0.01 e in the median, and by about 0.3 e at most, in perchlorates, where our DFT code's match a calculation with all the electrons."}, "notes": ["Sites are numbered by element in the order of the structure's list, and are given only where an element's atoms differ by 0.05 e or more.", "A Bader charge is not an oxidation state: in a salt it's usually smaller, and in an alloy it also counts how the atoms share the space.", "Our own script averages the atoms' charges, and gives any maximum of the density on a bond between two like atoms of a non-metal or metalloid to those atoms.", "The remaining notes are on the crystal's structure and ground state.", "r²SCAN can choose the wrong magnetic order, or give one to a crystal that really has none."], "caution": "The crystal's structure or ground state is in some doubt; see the notes after the results.", "values": {"mean_charges_e": {"Ba": 1.62, "Fe": 1.18, "S": -1.1, "F": -0.85}, "charges_of_unlike_sites_e": {"Fe1": 1.14, "Fe2": 1.23, "Fe3": 1.16, "S1": -1.06, "S2": -1.06, "S3": -1.1, "S4": -1.12}, "mean_basin_volumes_Å3": {"Ba": 24.2, "Fe": 11.9, "S": 28.3, "F": 14.7}}, "structure": {"cell": {"a": 12.307, "b": 19.195, "c": 6.117}, "sites": [["Ba", "8d", 0.0017, 0.0796, 0.2485], ["Ba", "8d", 0.2487, 0.0781, 0.7421], ["Fe", "4c", 0.0594, 0.25, 0.8942], ["Fe", "4c", 0.2039, 0.25, 0.3659], ["Fe", "4c", 0.4082, 0.25, 0.9116], ["S", "4c", 0.0204, 0.25, 0.2604], ["S", "4c", 0.2362, 0.25, 0.7465], ["S", "8d", 0.0109, 0.651, 0.2547], ["S", "8d", 0.2393, 0.648, 0.7388], ["F", "8d", 0.1236, -0.0009, 0.4959], ["F", "8d", 0.1237, 0.0009, 0.9953]], "relaxed_in": "r²SCAN", "starting_structure": "a measured one from the Crystallography Open Database"}, "ground_state": {"method": "r²SCAN", "program": "our DFT code", "energy_above_hull_meV_per_atom": 1, "magnetic_order": "antiferromagnetic"}, "notes_on_the_results": {"notes": ["The remaining notes are on the crystal's structure and ground state.", "The crystal's relaxation moved far from the starting structure.", "An atom of Fe has a shortest bond of 2.35 Å, against 2.51 in the starting structure.", "Without a U, the gap in r²SCAN of a compound with moments on an open d shell can be several times too narrow."]}, "run_times": {"this_property": ["Our DFT code, r²SCAN single point with Bader charges (136 atoms, 15 k-points, spin-polarised): 8.1 min on 16 vCPUs (Intel Xeon)."]}}